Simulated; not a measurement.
{"formula": "K2PtSe2", "space_group": "Immm", "property": "lattice thermal conductivity", "of": {"temperature_K": 300}, "method": {"name": "the phonons' Boltzmann equation with three-phonon, four-phonon and isotope scattering, and wave-like tunnelling between branches, on forces from r²SCAN+rVV10", "program": "The DFT code, phono3py 4.13 and FourPhonon 1.3, with our own scripts for the force constants", "known_error": "In our test of r²SCAN near 300 K on 44 crystals that are bonded in three dimensions, it lay typically 13% above single crystals' measured values and 50% above polycrystals', and one in ten was off by a factor of 2."}, "notes": ["The crystal is taken as perfectly ordered, and any mixing of its elements on one kind of site, as in a solid solution, would usually lower the conductivity, and greatly if their masses differ widely.", "The conductivity is a mean over directions, for the perfect lattice as it is at 0 K, whether or not that survives to this temperature.", "The force constants were fitted to the forces in 138 randomly displaced supercells, with Born charges found by perturbation theory with r²SCAN.", "The strongest bonds set the cubic forces' share, which says little of a loosely held atom.", "The carriers' medians are weighted by the heat that each mode carries, and that of the free path needn't be the product of the other two. These medians follow whichever modes still carry the heat, so more scattering can raise them.", "The carriers' speed along a direction is only its part that way, and the figures that name no direction are of the mean.", "Branches are counted from the lowest at each wavevector.", "The phonons' mesh has 2,926 wavevectors, and a listed mode's share of the heat is that of all its equivalent wavevectors together. The modes nearest Γ also stand for the longer waves that the mesh misses, so their shares, and those of the lowest frequencies, depend on the mesh.", "Tunnelling between branches is in the conductivity, and is left out of the shares of the heat and of the medians.", "Wavevectors q are in the reciprocal axes of the conventional cell.", "The values leave out spin–orbit coupling.", "The remaining notes are on the crystal's structure and ground state.", "The gap in r²SCAN+rVV10 is typically 20 to 30% too narrow, by our tests."], "caution": "The crystal's structure or ground state is in some doubt; see the notes after the results.", "structure": {"cell": {"a": 3.749, "b": 7.329, "c": 9.604}, "sites": [["K", "4i", 0, 0, 0.3007], ["Pt", "2b", 0, 0.5, 0.5], ["Se", "4g", 0, 0.2229, 0]], "relaxed_in": "r²SCAN+rVV10", "starting_structure": "a calculated one from the Materials Project"}, "values": {"conductivity_W_per_m_K": 3.2, "conductivity_by_axis_W_per_m_K": {"a": 6.2, "b": 1.7, "c": 1.7}, "isotopically_pure_conductivity_W_per_m_K": 3.2, "conductivity_in_100_nm_grains_W_per_m_K": 2.2, "conductivity_by_axis_within_one_100_nm_grain_W_per_m_K": {"a": 4.5, "b": 1.1, "c": 1.1}, "frequency_below_which_heat_is_carried_in_100_nm_grains_cm-1": {"50%": 56, "90%": 118}, "percent_of_heat_by_the_lowest_three_branches_in_100_nm_grains": 71, "lattice_thermal_diffusivity_mm2_per_s": 2.1, "isochoric_heat_capacity_MJ_per_m3_K": 1.51, "heat_carriers": {"median_free_path_nm": 25, "median_speed_km_per_s": 2.1, "median_lifetime_ps": 9.9, "percent_of_heat_capacity_that_carries_half_the_heat": 1.7}, "heat_carriers_along_the_best_direction": {"median_speed_km_per_s": 2.3, "median_lifetime_ps": 8.3, "percent_of_heat_capacity_that_carries_half_the_heat": 1.4}, "heat_carriers_along_the_worst_direction": {"median_speed_km_per_s": 1.3, "median_lifetime_ps": 16, "percent_of_heat_capacity_that_carries_half_the_heat": 0.5}, "frequency_below_which_heat_is_carried_cm-1": {"50%": 46, "90%": 108}, "percent_of_heat_by_frequency_cm-1": {"0 to 20": 15, "20 to 40": 26, "40 to 60": 22, "60 to 80": 15, "80 to 100": 8, "100 to 120": 8, "120 to 140": 3, "over 140": 3}, "percent_of_heat_by_branch": {"1": 16, "2": 27, "3": 35, "4": 5, "5": 2, "6": 5, "7 to 15": 10}, "modes_that_carry_the_most_heat": [{"branch": 3, "at": "q = (1/19, 0, 0)", "equivalent_wavevectors": 2, "frequency_cm-1": 22, "speed_km_per_s": 4.6, "lifetime_ps": 150, "percent_of_heat": 4.1}, {"branch": 3, "at": "q = (1/19, 0, 1/7)", "equivalent_wavevectors": 4, "frequency_cm-1": 23, "speed_km_per_s": 4.1, "lifetime_ps": 58, "percent_of_heat": 2.2}, {"branch": 3, "at": "q = (0, 1/11, 0)", "equivalent_wavevectors": 2, "frequency_cm-1": 13, "speed_km_per_s": 3.1, "lifetime_ps": 180, "percent_of_heat": 1.9}, {"branch": 3, "at": "q = (0, 0, 1/7)", "equivalent_wavevectors": 2, "frequency_cm-1": 16, "speed_km_per_s": 3.1, "lifetime_ps": 120, "percent_of_heat": 1.6}, {"branch": 2, "at": "q = (0, 1/11, 1/7)", "equivalent_wavevectors": 4, "frequency_cm-1": 12, "speed_km_per_s": 1.8, "lifetime_ps": 200, "percent_of_heat": 1.5}, {"branch": 3, "at": "q = (2/19, 0, 1/7)", "equivalent_wavevectors": 4, "frequency_cm-1": 44, "speed_km_per_s": 4.4, "lifetime_ps": 37, "percent_of_heat": 1.2}, {"branch": 2, "at": "q = (1/19, 0, 1/7)", "equivalent_wavevectors": 4, "frequency_cm-1": 16, "speed_km_per_s": 2.5, "lifetime_ps": 86, "percent_of_heat": 1.2}, {"branch": 3, "at": "q = (1/19, 1/11, 1/7)", "equivalent_wavevectors": 8, "frequency_cm-1": 27, "speed_km_per_s": 3.7, "lifetime_ps": 20, "percent_of_heat": 1.1}], "heat_capacity_weighted_anharmonic_linewidth_percent_of_frequency": 2.2, "cubic_forces_at_classical_thermal_displacements_percent_of_harmonic": 21, "four_phonon_percent_of_heat_carrying_phonons_scattering": 11, "tunnelling_percent_of_conductivity": 3}, "ground_state": {"method": "r²SCAN+rVV10", "program": "dft", "energy_above_hull_meV_per_atom": 0, "magnetic_order": "none"}, "notes_on_the_results": {"notes": ["The conductivity would be 12% higher without four-phonon scattering, and 1% lower in the relaxation-time approximation.", "Our own correction for the longest sound waves, which phono3py's mesh samples poorly, gives 8% of the conductivity.", "The grains' walls are taken to scatter every phonon. The conductivity in grains includes 0.09 W/(m K) of tunnelling, which was calculated again with the walls' scattering added to the modes' widths. The values by axis within one grain include tunnelling.", "By the fitted force constants, the lowest optical mode at Γ is 64 cm⁻¹, with 76% of its kinetic energy on Se and 24% on K; and the lowest mode of the waves that double the cell, at the zone-boundary point q = (0, 0, 1), is 32 cm⁻¹, moving the atoms mostly along a, with 50% of its kinetic energy on Pt and 42% on Se. Under 40 cm⁻¹ the fit can be off by tens of cm⁻¹, and can hide a weak instability. A mode can be low because its atoms are heavy, so these shares needn't show which atom is held most loosely.", "A separate calculation of its harmonic spectrum, by frozen waves, found no imaginary mode at its own wavevectors.", "The remaining notes are on the crystal's structure and ground state.", "Learned potentials relaxed some other structures of this formula and put them higher, and DFT didn't calculate them, so one may still be lower."]}, "run_times": {"this_property": ["Drawing of randomly displaced supercells: 1 s on 4 vCPUs (AMD EPYC).", "r²SCAN+rVV10 single point, 80 runs: from 6 s (25 atoms, 12 k-points) to 24 s (30 atoms, 3×3×3 k-mesh) on 16 vCPUs (AMD EPYC), summing to 14 min.", "r²SCAN+rVV10 single point, 62 runs: from 16 s (20 atoms, 12 k-points) to 27 s (20 atoms, 18 k-points) on 4 vCPUs (AMD EPYC), summing to 21 min.", "r²SCAN DFPT permittivity and Born charges with their ground state (5 atoms, 135 k-points, further k-points of its own for the field's response): 57 s on 4 vCPUs (AMD EPYC).", "phono3py and FourPhonon, phonon Boltzmann transport with three-phonon scattering and randomly sampled four-phonon processes, after a fit of force constants to given forces (5 atoms, 2,926 three-phonon q-points): 7.1 min on 16 vCPUs (AMD EPYC).", "Together these used 7.2 vCPU-hours."]}}